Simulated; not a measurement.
{"film": "Ru", "face": "Ru(0001)", "precursor": "[RuCl2(CO)3]2", "co_reactants": ["NH3"], "about": "A calculated cycle of thermal atomic layer deposition (ALD), in growth on one face of the film itself, so it says nothing of nucleation on another material. Its values are calculated, and use a measurement only where they say so. The precursor and the process may never have been tried, and volatility wasn't calculated. * marks an adsorbed species, (g) a gas and (s) a solid. Formulas show which atoms are joined, and no multiple bonds.", "caveat": "In rev-vdW-DF2's tests of this slab with Cl, CO and an adatom, a finer k-mesh than the energies' moved an energy of adsorption by up to 0.01 eV (0.5%), a wider cell (where the site was the same) by 0.01 eV (0.6%), and more held layers by 0.07 eV (3.3%), where the percentages are of those energies' mean size.", "series": ["Thermal ALD on Ru(0001) with NH3, in which the metal's precursor changes", "Thermal ALD on Ru(0001) from [RuCl2(CO)3]2, in which the co-reactant changes", "Thermal ALD from [RuCl2(CO)3]2 and NH3, in which the film or its face changes"], "conditions": "[RuCl2(CO)3]2 at 10 Pa for 2 s, then NH3 at 100 Pa for 10 s, each followed by 5 s in vacuum. Single RuCl2(CO)3 units are in equilibrium with larger molecules, which are taken to land as such units with no barrier.", "method": {"slab": "The slab was cut from the crystal at rev-vdW-DF2's lattice (a = 2.711, c = 4.276 Å), and is 6.4 Å thick, with its lowest 50% of atoms held.", "dft": "Plane-wave PAW DFT in our DFT code. Each adsorbed fragment and each step was calculated alone on a slab about 11 to 14 Å wide. Learned potentials proposed poses and paths, and rev-vdW-DF2 gave the structures and the adsorbates' harmonic vibrations. r²SCAN+rVV10, optB88-vdW and RPBE are single points on those. optB88-vdW is close kin to rev-vdW-DF2, so their agreement shows little. RPBE has no dispersion, and can leave a molecule unbound on those structures, which acts as a false barrier to its landing, so its kinetics means little for bulky precursors.", "network": "The steps were listed by rule: the loss of each ligand, the scissions of small fragments, chosen transfers of H and of ligands, and the ways to volatile products. A step outside that list may be faster. A metal complex or silane that any of our cycles doses is taken only in the pose in which it lands, even where a step makes it on the face. Some have a form that is lower by 0.2 to about 2 eV, so such a step can be far too slow. No step here joins C* to C2*, which can matter. ", "rates": "Harmonic transition-state theory, on the adsorbates' own modes less a saddle's lowest, with those under 50 cm⁻¹ raised to that, and ideal gases with their full entropy. There's no tunnelling, and equivalent paths count once. Diffusion and a molecule's landing in its adsorbed state are assumed to have no barrier. An atom joins or leaves a solid, with no barrier, as a bare adatom. On a flat face a lone one usually lies well above the solid, so the last ligand may leave more easily at a real step or island. A metal atom can also do so with one of the face's O, as at a kink, and in a further run with one halogen. Either can give etching, which may or may not be real. Where DFT's layers of a compound film's own elements, or of Al or Zn, gather into islands, atoms also pass straight between those and the solids, which can speed etching as well as growth, though a step's values are a lone adatom's. Other atoms first have to leave theirs.", "simulation": "Our own mean-field rate equations, with 15 sites a nm² and nothing fitted to measurements, ran from the clean face for up to 100 cycles. Residues can go on building up for thousands, so even a growth that isn't marked as still changing may later fall, or stop. By-products never return, one with a metal, Si or B but no C or H leaves no faster than its vapour pressure in that functional allows (where it isn't also a reactant, and the calculated solids and 100 Pa of O2 can make it up; RPBE's is often many powers of ten above the others', and can give false etching), and the face keeps its structure. In a cycle, residues stay on top and block the face, and a solid that their chemical potentials favour is only noted. The precursor was also run by itself, on the steps that all its cycles on this face share, and once more with its metal's carbides, nitrides, oxides and phosphides free to grow and one atomic layer of the film within reach. Any carbon of its own can also become graphite, with no barrier, in a third such run, and in no other. In those three its own O, and its N except on a nitride, are crowded as its other fragments are. No other solid has a surface of its own, so the model can miss the growth of an oxide that ends a real window. The cycles ended sooner only where they repeated exactly, or were very slow to integrate. Any others are marked as still changing if their deposit varied by over 5% plus 0.005 atoms a nm² in the last 30, unless they swing. A swing's mean can depend on the time steps. Bare foreign adatoms that are under 1e-20 a site name no solid, unless the face also holds islands of them, or bare carbon chains. A gas whose solids weren't calculated is assumed to have another halide's vapour pressure: RuCl3 takes RuI3's. In rev-vdW-DF2 at 300 °C, 37 pairs of one metal's like chlorides, bromides and iodides, of which at least one was under 100 Pa, differed by a mean 0.8 powers of ten (6% of the free energy of vaporisation), and Mo's and Rh's fluorides by up to 4.", "crowding": "A fragment's binding weakens as in DFT's layers of it, or of one with the same two or more atoms other than H, and steeply beyond the densest, which a small cell can make too sharp for a large ligand. Any other, and NH3, is raised by the layer's spreading pressure times its van der Waals footprint, and if it's volatile by at most its binding. Any attraction in DFT's layers is left out, unless single atoms gather into islands. A gas with a calculated vapour pressure counts as volatile above 1e-4 Pa, a sharp switch that can itself start or stop the growth. Only this cycle's own layers lend their curves, so another cycle on this face may crowd the same fragment differently. A molecule that may lie on top of the layer takes almost no room, so one that evaporates slowly can pile up past a layer. A metal complex's saddle is raised as its reactants are, and any other by the mean of its two sides. There are no hydrogen bonds between unlike species, so NH3 and H2O are hindered too much. In 5678 of our rev-vdW-DF2 calculations of a fragment or a saddle in a layer of another, made after this rule was chosen, the mean rise was 0.52 eV, and 0.80 eV by this rule, whose mean error was 0.50 eV (77% of the rises' mean size). 40% of those layers were of O, CO, Cl or F, and 75% on pure metals. A full layer can jam, since a step's products need their whole size in it, which can give a false lack of growth. Growth can be very sensitive to those sizes: making one residue 7% smaller cut one cycle's a hundredfold, and giving fragments that differ only in H their own sizes, in place of one, moved some onsets by over 200 K, in several functionals alike. The model also assumes that H crowds only H, that bare metal atoms crowd only each other, that a co-reactant's own O, N, halogen, Si, B, Al or Zn species crowd only each other (but for O beside a halide or oxide precursor), and that all the rest crowd each other. In DFT's layers those groups do crowd each other. The assumption stands in for a real layer's defects and for reactions on top of it, so the groups' amounts can add up to more than a real face holds. One further run has a single group."}, "checks_against_measurements": ["This model missed our pass mark against published processes (70% of each outcome right, and temperatures within 50 K, better than guessing their median and 75% in order). So did an earlier version, whose cases guided its changes. It ran at its own doses, on flat faces, and is fitted to no case, but wasn't built blind to any. Growth counted, self-limited or not, at any temperature that the paper tried, unless one foreign solid stayed favoured. The figures are rev-vdW-DF2's. Its new cases are too few for a pass. Of 6 processes that grew the metal, it grew it in 3, but all of those are just old cases with one more dose. In 6 that grew an oxide or a nitride, it grew no metal, but nothing else either. For 7 precursors, its temperatures of decomposition were a mean 219 K from the published ones (42% of the absolute temperature; +162 K with its sign), or 120 K (23%; +40 K) if their carbon can become graphite, against 85 K for guessing their median. Many of the published ones are only upper bounds, and one is disputed. On the old cases, which are no test of the changes, it grew the metal in 19 of the 24 that did (RPBE in 4, and rev-vdW-DF2 in 2 if every adsorbate crowds every other), and wrongly in 3 of the 11 that didn't. It was off by 78 K (16%; +58 K) in 18 lowest reported temperatures of growth, against 47 K for guessing, and by 267 K (50%; +255 K) in 8 of decomposition, or 126 K (24%; +37 K) with graphite, against 86 K. Temperatures outside 50 to 650 °C count as those ends, and without graphite 9 of the 15 precursors didn't decompose below 650 °C. Most of the processes that grew the metal burn the ligands of Ru, Rh or Ir, and none confirms the model's growth from a chloride, or of a silicide or an aluminide.", "Against the tabulated enthalpies of 26 whole reactions of 12 precursors (halides, carbonyls and RuO₄), for each molecule of precursor, the mean absolute error was 1.57 eV (47% of the mean size) in rev-vdW-DF2, 1.59 (47%) in r²SCAN+rVV10, 1.94 (57%) in optB88-vdW and 1.76 (52%) in RPBE. Every one was too far uphill in every method, so the methods' spread doesn't show this error. VASP repeated three of them in all but RPBE, and was a further 0.05 to 0.36 eV uphill (2% to 13% of the error). In rev-vdW-DF2, 93 differences between them of over 0.3 eV (5.1 on average) were 15% off, and 95% had the right sign. So rev-vdW-DF2 missed our pass mark (0.5 eV and 15%). For 3 that burn two precursors' ligands, the mean absolute error was 5.53 eV (8.9% of the mean size) in rev-vdW-DF2, 4.46 (7.1%) in r²SCAN+rVV10, 5.67 (9.1%) in optB88-vdW and 4.88 (7.8%) in RPBE. So rev-vdW-DF2 missed our pass mark (the same).", "Against 15 barriers of small molecules on Ru, Rh, Ir and NiAl, derived from measurements (three are those of functionals that match molecular beams, one of them RPBE), the mean absolute error was 0.41 eV (46% of the mean size) in rev-vdW-DF2, 0.50 (55%) in r²SCAN+rVV10, 0.35 (39%) in optB88-vdW and 0.16 (18%) in RPBE. On average rev-vdW-DF2 put the 7 from the gas 0.56 eV (77%) too low, the 5 splittings on the surface 0.29 eV (31%) too low and the 3 recombinations 0.28 eV (22%) too high. In rev-vdW-DF2, 29 differences between them of over 0.2 eV (0.87 on average) were 58% off, and 86% had the right sign. So rev-vdW-DF2 missed our pass mark (0.2 eV and 25%, with differences under 50% off and 85% right in sign). RPBE met it. Trends between faces are barely tested. No measured case had a halogen, a precursor or a large ligand, or was on Mo or a silicide.", "Against 9 binding energies of H, O and small molecules on Ru, Rh and Ir, derived from measurements, the mean absolute error was 0.33 eV (29% of the mean size) in rev-vdW-DF2, 0.49 (43%) in r²SCAN+rVV10, 0.33 (29%) in optB88-vdW and 0.29 (25%) in RPBE. In rev-vdW-DF2, all of them were too strong. RPBE's error is mostly that of NH₃ and two alkanes, which it binds too weakly or not at all. In rev-vdW-DF2, 7 differences between them of over 0.2 eV (0.61 on average) were 25% off, and 100% had the right sign. So rev-vdW-DF2 missed our pass mark (0.2 eV and 25%, with differences under 50% off and 85% right in sign). Trends between faces are barely tested. No measured case had a halogen, a precursor or a large ligand, or was on Mo or a compound."], "this_network": {"fragments": 62, "steps": {"with a saddle": 94, "with no saddle on their lowest proposed path": 4, "with an estimated top": 5, "dropped, since a fragment of theirs falls apart by itself": 1, "left out for want of a value": 1}, "layers": 17, "left_out": ["NH3* + Cl* → NH2* + HCl*"]}, "how_steps_are_given": "Each functional's list is the reaction energy and the barrier (electronic, in eV), and log10 of the rate constant per second at 200, 300 and 400 °C. All are for the bare face, and count from reactants that lie apart, so crowding changes them. A rate is the constant times each reactant's coverage, and a landing's is for one site at its dose's pressure. The bonds and the prefactor are rev-vdW-DF2's, and the prefactor goes with the electronic barrier at 300 °C. The lists of fastest steps rank only scissions, chosen transfers and desorption, and not additions or most other reverse steps, which may be faster.", "cycle": {"simulation": "rev-vdW-DF2's at 275 °C", "outcome": "unlimited growth", "its last cycle's balance for each Ru atom, to two figures, without traces but with side reactions, which an endless supply of gas can make huge": "RuCl2(CO)3(g) + 0.11 NH3(g) → Ru(s) + 0.87 Cl2(g) + 3 CO(g) + 0.057 N2(g) + 0.26 HCl(g)", "doubt": "For its gases to leave at 275 °C, the model's crowding has to weaken their binding: Cl2's by at least 3.3 eV. On a real face they may stay, or react in another way.", "route": "One closed route along that cycle's net flows, for one unit of Ru. Others run beside it, so its net reaction needn't be the balance. On balance this route takes up no NH3.", "net": {"reaction": "RuCl2(CO)3(g) → Ru(s) + Cl2(g) + 3 CO(g)", "electronic energy, and free energy at 200, 300 and 400 °C with each gas at 1 bar, in eV": {"rev-vdW-DF2": [3.95, 1.84, 1.44, 1.04], "r²SCAN+rVV10": [4.35, 2.24, 1.84, 1.45], "optB88-vdW": [3.96, 1.85, 1.45, 1.06], "RPBE": [3.87, 1.76, 1.36, 0.97]}, "agreement": "The functionals agree on the sign at 300 °C, where they differ by up to 0.48 eV, or 32% of its mean size.", "by_other_methods": {"about": "Enthalpy at 298 K, partly from measurement. The gases and the solid's free atoms are in each method, in Gaussians, with rev-vdW-DF2's vibrations. The atoms condense by their elements' measured enthalpies of sublimation (CRC Handbook, 2000), and a compound forms from its elements in rev-vdW-DF2. It has no spin–orbit coupling, whose lowering of a heavy atom would put deposition further downhill. No rate or simulation uses it. Against the tabulated enthalpies of 12 reductions of gaseous halides and oxides by H₂, the mean absolute error was 0.46 eV (20% of the mean size) in ωB97M-V, 0.55 (23%) in ωB97M(2) and 0.35 (15%) in CCSD(T). So ωB97M-V missed our pass mark (0.5 eV and 15%). On the 26 reactions by which the slabs' methods were checked, the mean absolute error was 0.72 eV (21% of the mean size) in ωB97M-V, 0.85 (25%) in ωB97M(2) and 0.32 (9.4%) in CCSD(T). On the 3 that burn ligands, the mean absolute error was 1.68 eV (2.7% of the mean size) in ωB97M-V, 1.68 (2.7%) in ωB97M(2) and 0.32 (2.1%) in CCSD(T) (on the 1 that gave a value). No scored case had Rh or Ir.", "enthalpy_at_25_°C_eV": {"CCSD(T)": 2.89, "ωB97M-V": 2.52, "ωB97M(2)": 3.29}}}, "doses": [{"dose": "[RuCl2(CO)3]2", "sum": "RuCl2(CO)3(g) → Ru(s) + Cl2(g) + 3 CO(g)", "steps": [{"step": "RuCl2(CO)3(g) → RuCl2(CO)3*", "rev-vdW-DF2": [-4.84, 0.0, 1.3, 2.9, 3.6], "r²SCAN+rVV10": [-5.38, 0.0, 0.2, 2.0, 3.1], "optB88-vdW": [-4.75, 0.0, 0.9, 2.5, 3.5], "RPBE": [-2.7, 0.0, 3.7, 3.7, 3.6]}, {"step": "RuCl2(CO)3* → RuCl2(CO)2* + CO*", "note": "In DFT further bonds parted beyond its top.", "rev-vdW-DF2": [-0.64, 0.2, 10.5, 10.9, 11.1], "r²SCAN+rVV10": [-0.75, 0.15, 11.0, 11.3, 11.5], "optB88-vdW": [-0.64, 0.2, 10.5, 10.9, 11.1], "RPBE": [-0.65, 0.19, 10.6, 11.0, 11.2], "bonds_at_the_saddle": "Ru–C 3.13 Å", "log10_prefactor": 12.7}, {"step": "RuCl2(CO)2* → RuCl2(CO)* + CO*", "rev-vdW-DF2": [0.32, 0.51, 8.2, 9.2, 9.8], "r²SCAN+rVV10": [0.33, 0.54, 7.9, 8.9, 9.6], "optB88-vdW": [0.36, 0.52, 8.2, 9.1, 9.8], "RPBE": [0.26, 0.52, 8.1, 9.1, 9.7], "bonds_at_the_saddle": "Ru–C 3.18 Å", "log10_prefactor": 13.7}, {"step": "RuCl2(CO)* → RuCl2* + CO*", "rev-vdW-DF2": [-0.4, 0.15, 11.1, 11.4, 11.7], "r²SCAN+rVV10": [-0.45, 0.12, 11.4, 11.7, 11.9], "optB88-vdW": [-0.48, 0.1, 11.7, 11.9, 12.1], "RPBE": [-0.68, 0.0, 12.7, 12.7, 12.8], "bonds_at_the_saddle": "Ru–C 2.41 Å", "log10_prefactor": 12.7}, {"step": "RuCl2* → RuCl* + Cl*", "rev-vdW-DF2": [-0.32, 0.3, 9.5, 10.0, 10.4], "r²SCAN+rVV10": [-0.29, 0.32, 9.3, 9.9, 10.3], "optB88-vdW": [-0.29, 0.33, 9.2, 9.8, 10.2], "RPBE": [-0.48, 0.38, 8.6, 9.3, 9.8], "bonds_at_the_saddle": "Ru–Cl 3.02 Å", "log10_prefactor": 12.7}, {"step": "RuCl* → Ru* + Cl*", "rev-vdW-DF2": [-0.14, 0.43, 7.8, 8.6, 9.1], "r²SCAN+rVV10": [-0.18, 0.39, 8.2, 8.9, 9.4], "optB88-vdW": [-0.07, 0.47, 7.3, 8.2, 8.8], "RPBE": [0.21, 0.77, 4.1, 5.5, 6.5], "bonds_at_the_saddle": "Ru–Cl 2.69 Å", "log10_prefactor": 12.3}, {"step": "CO* → CO(g)", "times": "3", "rev-vdW-DF2": [2.03, 2.03, -5.3, -1.7, 0.8], "r²SCAN+rVV10": [2.22, 2.22, -7.3, -3.4, -0.6], "optB88-vdW": [1.99, 1.99, -4.8, -1.3, 1.1], "RPBE": [1.65, 1.65, -1.2, 1.7, 3.7], "log10_prefactor": 16.2}, {"step": "2 Cl* → Cl2(g)", "note": "No minimum was found for Cl2*, whose pieces stand for it.", "rev-vdW-DF2": [5.22, 5.22, -38.9, -29.4, -22.7], "r²SCAN+rVV10": [5.78, 5.78, -44.9, -34.3, -26.9], "optB88-vdW": [5.14, 5.14, -38.1, -28.7, -22.1], "RPBE": [4.19, 4.19, -28.0, -20.4, -15.0], "log10_prefactor": 16.5}, {"step": "Ru* → Ru(s)", "reaction_energy_eV": {"rev-vdW-DF2": -1.34, "r²SCAN+rVV10": -1.37, "optB88-vdW": -1.26, "RPBE": -1.24}}]}]}, "competing_reactions": {"fastest_steps_of_each_reactant_and_ligand": {"RuCl2(CO)3*": [{"step": "RuCl2(CO)3* → RuCl(CO)3* + Cl*", "note": "In DFT further bonds parted beyond its top.", "rev-vdW-DF2": [-0.9, 0.03, 12.0, 12.1, 12.1], "r²SCAN+rVV10": [-1.03, 0.02, 12.1, 12.1, 12.1], "optB88-vdW": [-0.8, 0.03, 12.0, 12.0, 12.1], "RPBE": [-0.64, 0.01, 12.2, 12.2, 12.2], "bonds_at_the_saddle": "Ru–Cl 3.18 Å", "log10_prefactor": 12.3}, {"step": "RuCl2(CO)3* → RuCl2(CO)2* + CO*", "values": "as above"}, {"step": "RuCl2(CO)3* + H* → RuCl(CO)3* + HCl*", "note": "Its top isn't a converged saddle, but is held where a learned potential's was.", "rev-vdW-DF2": [1.11, -5.7, -2.4, -0.1], "r²SCAN+rVV10": [1.15, 1.88, -7.4, -3.8, -1.3], "optB88-vdW": [1.13, 1.66, -5.0, -1.8, 0.4], "RPBE": [1.14, 1.49, -3.2, -0.3, 1.7], "log10_prefactor": 12.8}, {"step": "RuCl2(CO)3* → RuCl2(CO)3(g)", "rev-vdW-DF2": [4.84, 4.84, -33.4, -24.5, -18.3], "r²SCAN+rVV10": [5.38, 5.38, -39.2, -29.3, -22.4], "optB88-vdW": [4.75, 4.75, -32.5, -23.7, -17.6], "RPBE": [2.7, 2.7, -10.6, -5.7, -2.3], "log10_prefactor": 18.0}], "NH3*": [{"step": "NH3* → NH3(g)", "rev-vdW-DF2": [1.19, 1.19, 3.7, 5.6, 7.0], "r²SCAN+rVV10": [1.3, 1.3, 2.4, 4.6, 6.1], "optB88-vdW": [1.17, 1.17, 3.9, 5.8, 7.2], "RPBE": [0.64, 0.64, 9.5, 10.4, 11.1], "log10_prefactor": 16.1}, {"step": "NH3* + O* → NH2* + OH*", "rev-vdW-DF2": [0.55, 1.15, 1.0, 3.0, 4.4], "r²SCAN+rVV10": [0.57, 1.22, 0.3, 2.4, 3.9], "optB88-vdW": [0.58, 1.14, 1.1, 3.1, 4.5], "RPBE": [0.66, 1.13, 1.2, 3.2, 4.6], "bonds_at_the_saddle": "N–H 2.07 Å, H–O 0.99 Å", "log10_prefactor": 13.1}, {"step": "NH3* → NH2* + H*", "rev-vdW-DF2": [-0.18, 1.21, 1.0, 3.0, 4.4], "r²SCAN+rVV10": [-0.24, 1.24, 0.7, 2.8, 4.2], "optB88-vdW": [-0.12, 1.27, 0.4, 2.5, 3.9], "RPBE": [-0.01, 1.36, -0.6, 1.7, 3.2], "bonds_at_the_saddle": "N–H 1.42 Å", "log10_prefactor": 13.7}], "CO*": [{"step": "CO* → CO(g)", "values": "as above"}, {"step": "CO* → C* + O*", "rev-vdW-DF2": [-0.25, 2.03, -8.7, -5.1, -2.5], "r²SCAN+rVV10": [-0.44, 2.07, -9.1, -5.4, -2.8], "optB88-vdW": [-0.18, 2.13, -9.8, -5.9, -3.2], "RPBE": [0.21, 2.42, -12.9, -8.5, -5.4], "bonds_at_the_saddle": "C–O 1.77 Å", "log10_prefactor": 12.8}]}, "the_precursor_alone": {"about": "One dose and purge of the precursor on the clean face at 400 °C, in rev-vdW-DF2's simulation.", "gases_given_off_less_taken_up_per_nm2": {"CO(g)": 67, "RuCl2(CO)3(g)": -22, "Cl2(g)": 18, "[RuCl2(CO)3]2(g)": -0.29, "RuCl3(g)": 0.028}, "left_on_each_nm2": {"Cl*": 7.8}, "doubt": "For its gases to leave at 400 °C, the model's crowding has to weaken their binding: Cl2's by at least 2.9 eV. On a real face they may stay, or react in another way.", "one_of_its_routes": "RuCl2(CO)3(g) → Ru(s) + Cl2(g) + 3 CO(g)", "steps": [{"step": "RuCl2(CO)3(g) → RuCl2(CO)3*", "values": "as above"}, {"step": "RuCl2(CO)3* → RuCl2(CO)2* + CO*", "values": "as above"}, {"step": "RuCl2(CO)2* → RuCl2(CO)* + CO*", "values": "as above"}, {"step": "RuCl2(CO)* → RuCl2* + CO*", "values": "as above"}, {"step": "RuCl2* → RuCl* + Cl*", "values": "as above"}, {"step": "RuCl* → Ru* + Cl*", "values": "as above"}, {"step": "CO* → CO(g)", "times": "3", "values": "as above"}, {"step": "2 Cl* → Cl2(g)", "values": "as above"}, {"step": "Ru* → Ru(s)", "values": "as above"}]}, "by_thermodynamics": {"about": "Each reactant's most favourable overall reaction by itself or with the film, whatever its rate, among the calculated solids and this network's gases, by rev-vdW-DF2's free energy at 300 °C.", "[RuCl2(CO)3]2": {"reaction": "[RuCl2(CO)3]2(g) → 2 Ru(s) + 3 C(s) + 3 CO2(g) + 2 Cl2(g)", "electronic energy, and free energy at 200, 300 and 400 °C with each gas at 1 bar, in eV": {"rev-vdW-DF2": [2.17, -0.09, -0.54, -0.97], "r²SCAN+rVV10": [2.83, 0.57, 0.13, -0.3], "optB88-vdW": [2.59, 0.33, -0.11, -0.54], "RPBE": [2.49, 0.23, -0.21, -0.65]}, "agreement": "The functionals disagree on the sign at 300 °C, where they differ by up to 0.67 eV, or 271% of its mean size."}, "NH3": {"reaction": "NH3(g) → 3/2 H2(g) + 1/2 N2(g)", "electronic energy, and free energy at 200, 300 and 400 °C with each gas at 1 bar, in eV": {"rev-vdW-DF2": [0.84, -0.01, -0.12, -0.24], "r²SCAN+rVV10": [0.99, 0.14, 0.03, -0.09], "optB88-vdW": [0.77, -0.08, -0.19, -0.31], "RPBE": [0.8, -0.05, -0.16, -0.28]}, "agreement": "The functionals disagree on the sign at 300 °C, where they differ by up to 0.22 eV, or 176% of its mean size."}}, "decomposition_in_the_gas": {"method": "Single points in Gaussian bases in our DFT code, on PBE0-D3(BJ) structures, for the single steps that a search with the learned potential OrbMol-v2 found likeliest. Saddles have transition-state theory's rates, and bonds that break without one a ceiling, from rejoining at every collision. The rates are for 10 Pa of the vapour in 100 Pa of N2, and are forward ones alone, so less is lost where the products rejoin. Surfaces, chains and routes of several steps aren't counted, and can be far faster. Against 5 measured rates of silanes' and aluminium alkyls' eliminations at high pressure, the rates were off by a mean factor of 18.1 in ωB97M-V, 19.8 in PBE0-D3(BJ) and 86.0 in r²SCAN-D4. As free-energy barriers, in ωB97M-V, 8 differences between them of over 0.2 eV (0.68 on average) were 29% off, and 100% had the right sign. So ωB97M-V missed our pass mark (tenfold, with differences under 50% off and 85% right in sign). No transition metal's rate was checked, nor the slowing at low pressure. These rates aren't in the simulation.", "[RuCl2(CO)3]2": {"fastest_at_400_°C": "Ru2Cl4(CO)6 → Ru2Cl4(CO)5 + CO", "doubts": ["Some of these results are doubtful; see the notes after them."], "log10 of a ceiling on the calculated channels' forward rate per second at 200, 300 and 400 °C": {"ωB97M-V": [6.9, 6.8, 6.8], "PBE0-D3(BJ)": [6.9, 6.8, 6.4], "r²SCAN-D4": [6.8, 6.8, 6.2], "ωB97M(2)": [6.9, 6.8, 6.8], "CCSD(T)": [6.9, 6.8, 6.8]}, "note": "The rate also counts the bridged molecule's own channels, which fade as it splits, so it can fall with temperature.", "notes_on_the_results": {"doubts": ["The splitting of Ru2Cl4(CO)6 isn't counted as decomposition. In ωB97M-V, under 0.1% of the formula units in 10 Pa are single RuCl2(CO)3 at 100 °C, and 6.03% at 400 °C. The total lacks their reactions with each other, and the oligomers' own channels, but for a neutral ligand's loss."]}}, "NH3": {"fastest_at_400_°C": "NH3 → NH2 + H", "log10 of a ceiling on the calculated channels' forward rate per second at 200, 300 and 400 °C": {"ωB97M-V": [-38.2, -29.6, -23.6], "PBE0-D3(BJ)": [-36.8, -28.6, -22.7], "r²SCAN-D4": [-36.3, -28.1, -22.3], "ωB97M(2)": [-38.4, -29.8, -23.8], "CCSD(T)": [-37.9, -29.4, -23.5]}}}}, "simulated_growth": {"about": "Simulated every 25 °C. Growth is the metal's atoms a nm² in the last cycle, and counts from 0.15. It's unlimited, as in chemical vapour deposition, if it's over 30 or if a dose of the precursor by itself still deposits over a quarter as much after 200 to 1,900 s of it, on the shared steps, which lack any traps or routes that this cycle's add. That deposit may then still be changing, by tenfold or more. What one reactant deposits otherwise is named at about that share, and etching is a net loss of the metal. Such rates assume an endless supply of gas. Self-limited growth needn't be saturated, since the cycle may clear the residues that stop a reactant by itself. A window is where growth is self-limited, the metal's share of the deposit is within 9 at.% of the film's, the precursor doesn't go on depositing with its residues, and no foreign solid is named. One is named only if it's favoured at the end of every dose (in unlimited growth, of the precursor's), among the elements and the incomplete set of compounds, nearly all binary, that were calculated. The face also has to hold over one atom a nm² of each of its foreign elements, even if only in whole ligands, so a solid may be favoured within a window too. Of several, the one that gains most for each of its atoms is named, though another may be more stable. All four functionals put every checked deposition from a halide, a carbonyl or RuO4 too far uphill, by about half of its enthalpy's mean size, so a lack of growth, or etching, may be false even where they agree.", "doubt": "Its outcome depends on steps whose tops weren't found. The precursor's carbon has no sink in the model's main runs, so any that stays shuts the face, and limits the growth by assumption. A lack of deposition by the precursor alone, or a window's upper end, is therefore no sign that it's stable. In the other limit, if its carbon can also become graphite with no barrier, which may be too easy, the precursor alone first goes on depositing at 300 °C in rev-vdW-DF2. Only bare C atoms and chains become graphite, so any other fragments can jam the face, and delay that by over 100 K. RuCl3 (which is assumed to be as volatile as RuI3) leaves as fast as its vapour pressure in the model allows at 425 to 475 °C in rev-vdW-DF2; 375 to 550 °C in r²SCAN+rVV10; 425 to 525 °C in optB88-vdW. That rate is an upper bound, and the pressure can be several powers of ten off, so any etching, onset or end of growth there is unsure.", "rev-vdW-DF2": {"outcomes": {"50 to 250 °C": "no growth of Ru", "275 to 650 °C": "unlimited growth"}, "°C": [100, 150, 200, 250, 300, 350, 400], "Ru in a cycle": [0, 0, 0, 0.046, 0.41, 3.0, 19], "Ru from the precursor alone, with no sink for its carbon": [0, 0, 0, 0.019, 0.3, 2.7, 18], "Ru from the precursor alone, if its residues can form solids, and its carbon graphite, with no barrier": [0, 0, 0, 0.019, 0.3, 2.7, 18], "still_changing_in_the_last_cycle": "50 °C", "C left in broken ligands by its first dose": [0, 0, 0, 0, 0, 0, 0], "at_250_°C_where_the_cycles_give_no_growth": {"left_on_each_nm2": {"Cl*": 8.7, "N*": 7.9}, "most_limiting_step": "2 Cl* → Cl2(g), in the dose and purge of NH3. Its barrier on the bare face is 5.22 eV. Made ten times faster both ways, it raises the growth a few cycles later from 0.046 to 0.14, the most of 10 tried that pile up no residue. Over the last 20 of 200 more cycles the mean growth is 0.14 with that haste, and 0.046 without."}}, "r²SCAN+rVV10": {"outcomes": {"50 to 325 °C": "no growth of Ru", "350 to 650 °C": "unlimited growth"}, "°C": [100, 150, 200, 250, 300, 350, 400], "Ru in a cycle": [0, 0, 0, 0, 0.04, 0.33, 1.7], "Ru from the precursor alone, with no sink for its carbon": [0, 0, 0, 0, 0.011, 0.17, 1.4], "Ru from the precursor alone, if its residues can form solids, and its carbon graphite, with no barrier": [0, 0, 0, 0, 0.011, 0.17, 1.4], "C left in broken ligands by its first dose": [0, 0, 0, 0, 0, 0, 0], "at_325_°C_where_the_cycles_give_no_growth": {"left_on_each_nm2": {"Cl*": 8.6, "N*": 7.9}, "most_limiting_step": "2 Cl* → Cl2(g), in the dose and purge of [RuCl2(CO)3]2. Its barrier on the bare face is 5.78 eV. Made ten times faster both ways, it raises the growth a few cycles later from 0.13 to 0.28, the most of 14 tried that pile up no residue. Over the last 20 of 200 more cycles the mean growth is 0.28 with that haste, and 0.13 without."}}, "optB88-vdW": {"outcomes": {"50 to 275 °C": "no growth of Ru", "300 to 650 °C": "unlimited growth"}, "°C": [100, 150, 200, 250, 300, 350, 400], "Ru in a cycle": [0, 0, 0, 0.018, 0.23, 1.9, 12], "Ru from the precursor alone, with no sink for its carbon": [0, 0, 0, 0.0072, 0.14, 1.5, 12], "Ru from the precursor alone, if its residues can form solids, and its carbon graphite, with no barrier": [0, 0, 0, 0.0072, 0.14, 1.5, 12], "C left in broken ligands by its first dose": [0, 0, 0, 0, 0, 0, 0], "at_275_°C_where_the_cycles_give_no_growth": {"left_on_each_nm2": {"Cl*": 8.7, "N*": 7.9}, "most_limiting_step": "2 Cl* → Cl2(g), in the dose and purge of [RuCl2(CO)3]2. Its barrier on the bare face is 5.14 eV. Made ten times faster both ways, it raises the growth a few cycles later from 0.071 to 0.21, the most of 12 tried that pile up no residue. Over the last 20 of 200 more cycles the mean growth is 0.21 with that haste, and 0.071 without."}}, "RPBE": {"outcomes": {"50 to 325 °C": "no growth of Ru", "350 to 650 °C": "unlimited growth"}, "°C": [100, 150, 200, 250, 300, 350, 400], "Ru in a cycle": [0, 0, 0, 0.012, 0.053, 0.33, 1.9], "Ru from the precursor alone, with no sink for its carbon": [0, 0, 0, 0, 0.038, 0.3, 1.9], "Ru from the precursor alone, if its residues can form solids, and its carbon graphite, with no barrier": [0, 0, 0, 0, 0.038, 0.3, 1.9], "still_changing_in_the_last_cycle": "250 °C", "earlier_cycles_that_did_grow_where_the_last_doesn't,_if_ten_or_more": {"325 °C": 26}, "C left in broken ligands by its first dose": [0, 0, 0, 0, 0, 0, 0], "at_325_°C_where_the_cycles_give_no_growth": {"left_on_each_nm2": {"Cl*": 6.8, "N*": 2.7}, "most_limiting_step": "2 Cl* → Cl2(g), in the dose and purge of [RuCl2(CO)3]2. Its barrier on the bare face is 4.19 eV. Made ten times faster both ways, it raises the growth a few cycles later from 0.13 to 0.47, the most of 16 tried that pile up no residue. Over the last 20 of 200 more cycles the mean growth is 0.46 with that haste, and 0.11 without."}}, "rev-vdW-DF2, if every adsorbate crowds every other": {"50 to 275 °C": "no growth of Ru", "300 to 650 °C": "unlimited growth"}, "rev-vdW-DF2, if a metal atom can join or leave the film with one halogen, as at a kink": {"50 to 250 °C": "no growth of Ru", "275 to 650 °C": "unlimited growth"}}, "one_simulated_cycle": {"about": "Cycle 18 of rev-vdW-DF2's simulation at 275 °C, on each nm². Only the largest amounts are given.", "doses": [{"dose": "[RuCl2(CO)3]2", "gases_given_off_less_taken_up": {"CO(g)": 0.48, "RuCl2(CO)3(g)": -0.16, "Cl2(g)": 0.09}, "left_after_its_purge": {"Cl*": 8.7, "N*": 7.9}}, {"dose": "NH3", "gases_given_off_less_taken_up": {"Cl2(g)": 0.049, "HCl(g)": 0.042, "NH3(g)": -0.018, "N2(g)": 0.0065, "H2(g)": 0.0064}, "left_after_its_purge": {"Cl*": 8.5, "N*": 7.9}}]}, "simulated_window_up_to_400_°C": {"rev-vdW-DF2": "none", "r²SCAN+rVV10": "none", "optB88-vdW": "none", "RPBE": "none", "agreement": "No functional has one.", "rev-vdW-DF2, if every adsorbate crowds every other": "none", "rev-vdW-DF2, if the steps whose tops weren't found have no barrier": "250 to 275 °C", "rev-vdW-DF2, if a metal atom can join or leave the film with one halogen, as at a kink": "none"}}